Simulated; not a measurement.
{"formula": "C12H18N2O3S", "space_group": "P-1", "property": "effective masses", "method": {"name": "r²SCAN+rVV10 without spin–orbit coupling or phonons, as the bare bands' conductivity masses, averaged over each edge's carriers at 300 K", "program": "The DFT code and BoltzTraP2 26.3.1"}, "notes": ["A carrier's mass is the harmonic mean over directions.", "The distance to the next band is the least at one k-point, among the states within 0.1 eV of the edge.", "A density-of-states mass gives the effective density of states at 300 K, and can lie under the conductivity mass where a band isn't parabolic.", "Values are capped at 50 mₑ. A heavier mass is only rough, and the interpolation's noise can make it far too light.", "Coordinates of k are in the reciprocal axes of the conventional cell.", "The remaining notes are on the crystal's structure and ground state.", "In a crystal of molecules, the gap in r²SCAN+rVV10 was typically 35 to 45% narrower than by G₀W₀ in our tests."], "caution": "Some of these results are doubtful; see the notes after them.", "structure": {"cell": {"a": 5.099, "b": 8.698, "c": 15.019, "alpha": 82.38, "beta": 78.92, "gamma": 76.71}, "sites": [["C", "2i", -0.0105, 0.3716, 0.1708], ["C", "2i", 0.0085, 0.6475, 0.1554], ["C", "2i", 0.0988, 0.4928, 0.1911], ["C", "2i", 0.1927, 0.3165, 0.8998], ["C", "2i", 0.2076, 0.5961, 0.8857], ["C", "2i", 0.2808, 0.4443, 0.59], ["C", "2i", 0.296, 0.4409, 0.9203], ["C", "2i", 0.2954, 0.1497, 0.9369], ["C", "2i", 0.3991, 0.1693, 0.5425], ["C", "2i", 0.3362, 0.8532, 0.4209], ["C", "2i", 0.3888, 0.7738, 0.3329], ["C", "2i", 0.4995, 0.4037, 0.6489], ["H", "2i", 0.0925, 0.7428, 0.1711], ["H", "2i", 0.1665, 0.7425, 0.6427], ["H", "2i", 0.1009, 0.3673, 0.5015], ["H", "2i", 0.2383, 0.0643, 0.9011], ["H", "2i", 0.2507, 0.4653, 0.2354], ["H", "2i", 0.3375, 0.8332, 0.7008], ["H", "2i", 0.1896, 0.8009, 0.4717], ["H", "2i", 0.292, 0.6916, 0.9008], ["H", "2i", 0.2697, 0.0915, 0.5828], ["H", "2i", 0.2012, 0.7942, 0.3042], ["H", "2i", 0.2114, 0.1315, 1.0093], ["H", "2i", 0.2499, 0.9795, 0.4091], ["H", "2i", 0.4137, 0.4601, 0.7119], ["H", "2i", 0.3372, 0.5361, 0.3863], ["H", "2i", 0.4515, 0.414, 0.9635], ["H", "2i", 0.4648, 0.1729, 0.7179], ["H", "2i", 0.5178, 0.1234, 0.9308], ["H", "2i", 0.4385, 0.1398, 0.472], ["O", "2i", 0.057, 0.0647, 0.1685], ["O", "2i", 0.136, 0.5818, 0.5835], ["O", "2i", 0.3314, 0.1693, 0.2578], ["N", "2i", 0.1542, 0.8321, 0.6832], ["N", "2i", 0.2462, 0.3332, 0.5431], ["S", "2i", 0.0769, 0.1794, 0.2264]], "relaxed_in": "r²SCAN+rVV10", "starting_structure": "a measured one from the Crystallography Open Database"}, "values": {"electron_mass_mₑ": 4.3, "electron_masses_by_direction_mₑ": {"at 7° from a": 1.7, "at 7° from b": 12, "normal to the ab plane": "over 50"}, "electron_density_of_states_mass_mₑ": 4.6, "effective_density_of_conduction_states_at_300_K_per_cm3": 2.5e+20, "conduction_bottom_at": "zone-boundary point k = (0.5, 0.5, 0)", "distance_to_the_next_conduction_band_eV": 0.08, "hole_mass_mₑ": 6.5, "hole_masses_by_direction_mₑ": {"at 15° from a": 4.3, "at 21° from [1−11]": 6.0, "at 9° from [1−1−1]": 16}, "hole_density_of_states_mass_mₑ": 4.8, "effective_density_of_valence_states_at_300_K_per_cm3": 2.7e+20, "valence_top_at": "zone-boundary point k = (0.5, 0, 0)", "distance_to_the_next_valence_band_eV": 0.0}, "ground_state": {"method": "r²SCAN+rVV10", "program": "dft", "energy_above_hull_meV_per_atom": 148, "magnetic_order": "none"}, "notes_on_the_results": {"notes": ["Electrons, whose edge lies at the zone-boundary point k = (0.5, 0.5, 0): 1.66 mₑ at 7° from a, 11.6 at 7° from b and 340 normal to the ab plane, with a harmonic mean of 4.35. Their density-of-states mass, with all bands and valleys, is 4.65 mₑ. At the edge's own wavevector, the next band lies 0.19 eV higher. Among the states within 0.1 eV of the edge, that vertical distance falls to about 0.08 eV.", "A check of the slopes at some points suggests that the interpolation makes the holes about 8% too heavy.", "The remaining notes are on the crystal's structure and ground state.", "Its volume ends 8% smaller and its cell's c ends 7% shorter than in the measured structure from which it began. The calculation leaves out thermal and zero-point expansion."], "on_the_method": {"known_error": "We have no test on crystals of molecules or on bands as narrow as its electrons' and holes', whose masses depend strongly on the functional, and whose real carriers often hop as small polarons."}}, "run_times": {"this_property": ["r²SCAN+rVV10 single point with band energies, 5 runs (72 atoms, 16 k-points): from 31 s (bands at 163 k-points) to 95 s (bands at 294 k-points) on 16 vCPUs, summing to 3.8 min.", "BoltzTraP2, band interpolation and Boltzmann transport (72 atoms, 9 bands, 475 irreducible k-points): 4 s on 4 vCPUs (AMD EPYC).", "Together these used 61 vCPU-minutes."]}}